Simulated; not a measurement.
{"formula": "BiSb7Te12", "space_group": "C2/m", "property": "doping limits", "method": {"name": "r²SCAN+rVV10 supercells of the charged native defects, at one k-point, corrected for their size, and set against HSE06's band edges", "program": "VASP 6.6.1, with our DFT code for the band edges and the permittivity, and pydefect 0.10.1 for the correction", "known_error": "Where two crystals' limits differed by 0.75 eV or more, the one with the lower value had reached the higher measured carrier density in 26 of 26 p-type pairs, mostly against three oxides, and 36 of 47 n-type ones, and in wide gaps the limits can be too hopeful by 0.7 eV or more."}, "notes": ["A limit is the Fermi level at which the first of these native defects costs nothing, and says nothing of whether a dopant dissolves or is shallow.", "The remaining notes are on the crystal's structure and ground state.", "The ground state's band edges weren't searched for again with spin–orbit coupling, so its gap with that may be too wide. The ground state's two gaps alone don't show whether spin–orbit coupling has inverted the bands.", "Without spin–orbit coupling, the gap in r²SCAN+rVV10 of a compound of Pb, Bi or Po can be far wider than the real one, as it is in PbTe and Bi₂Te₃.", "With spin–orbit coupling a gap in r²SCAN+rVV10 is usually too narrow, unless the bands are inverted, so it needn't be nearer the real one than the gap without."], "values": {"host_band_gap_eV": 0.48, "p_type_limit_above_valence_band_eV": -0.49, "n_type_limit_below_conduction_band_eV": 0.16, "growth_for_these_limits": "the best for each doping"}, "structure": {"cell": {"a": 14.898, "b": 17.192, "c": 11.474, "beta": 115.62}, "sites": [["Bi", "4i", 0.1035, 0, 0.8066], ["Sb", "4i", 0.3949, 0, 0.1879], ["Sb", "8j", 0.1004, 0.2498, 0.8055], ["Sb", "8j", 0.146, 0.375, 0.1919], ["Sb", "8j", 0.1477, 0.1257, 0.1908], ["Te", "2a", 0, 0, 0], ["Te", "2b", 0, 0.5, 0], ["Te", "4g", 0, 0.2499, 0], ["Te", "4i", 0.2198, 0, 0.6411], ["Te", "4i", 0.2852, 0, 0.3531], ["Te", "8j", 0.0341, 0.3754, 0.3547], ["Te", "8j", 0.0393, 0.1284, 0.3591], ["Te", "8j", 0.215, 0.2503, 0.6455], ["Te", "8j", 0.2491, 0.3741, -0.0004]], "relaxed_in": "r²SCAN+rVV10", "starting_structure": "an ordered model of a disordered alloy, made by putting other elements into a structure from the Materials Project or the Crystallography Open Database and relaxing it with the learned potential PET-OMat"}, "ground_state": {"method": "r²SCAN+rVV10", "program": "our DFT code", "energy_above_hull_meV_per_atom": 0, "magnetic_order": "none"}, "notes_on_the_results": {"notes": ["The limits are from vacancies of Bi, Sb and Te; interstitial Bi, Sb and Te; the antisites Te on Bi, Te on Sb, Bi on Sb, Sb on Bi, Bi on Te and Sb on Te. Of the sites of Sb and Te, only three each were calculated. Net charges are in brackets, with any spin. With its electrons paired, each is taken at its usual charges. Unpaired electrons are tried where one of those states has a level for them. A listed state needn't be the defect's stable one anywhere in the gap, and at a high charge may include carriers that the host traps beside it. The supercell has 80 atoms, and its images lie 13.7 Å apart. There, at one mean-value k-point, away from Γ, VASP relaxed 40 defect structures with PBEsol, and then, with r²SCAN+rVV10, each defect's best at each charge that it held. A relaxation stops, often at its first step in the second functional, once it is predicted to gain under 4 meV more in the first or 8 meV in the second, and that gain is counted. One that runs out of steps may have up to 50 meV left. The size correction (after Kumagai and Oba) uses a static permittivity of 24 to over 200 by axis, from our DFT code's perturbation theory with r²SCAN. That functional gives this crystal a direct gap of only 0.34 eV, so the permittivity is a rough one, from a coarse k-mesh that avoids the points of high symmetry.", "Aligned by the mean electrostatic potential, HSE06's valence-band top lies 0.12 eV below r²SCAN+rVV10's, and its conduction-band bottom 0.05 eV above r²SCAN+rVV10's, whose gap is 0.31 eV with the supercell's settings. These values leave out spin–orbit coupling, which narrows the ground state's gap by 0.14 eV. The chemical potentials are bounded by the crystal's competing phases, calculated in our DFT code with r²SCAN+rVV10 at 0 K. Any lower form of its own formula is ignored.", "p-type limit: −0.49 eV, counted from the valence-band top into the gap, and so inside the band. Only with the Fermi level there would Te on Sb (+) and interstitial Sb (3+) cost nothing. This is in the growth that favours p-type doping most, with chemical potentials, counted from the elements at 0 K, of −0.62 eV for Bi, −0.30 eV for Sb and −0.02 eV for Te, in equilibrium with solid BiSb₃Te₆ from the Materials Project.", "In that growth, with the Fermi level at the valence-band top, the formation energies, in the order in which the donors would pin it, are 0.49 eV for Te on Sb (+), 1.46 eV for interstitial Sb (3+), 0.50 eV for Te on Bi (+), 1.57 eV for interstitial Bi (3+) and 1.22 eV for the Te vacancy (2+). Te on Sb (+) has 6 Te at 3.02 to 3.16 Å, where Sb had 6 Te at 2.99 to 3.17 Å.", "n-type limit: 0.16 eV, counted from the conduction-band bottom into the gap. With the Fermi level there, the Sb vacancy (3−), the Bi vacancy (3−) and Sb on Te (−) cost nothing. By HSE06's edges that is too near the edge to tell whether n-type doping is hindered. This is in the growth that favours n-type doping most, with chemical potentials, counted from the elements at 0 K, of −0.36 eV for Bi, −0.03 eV for Sb and −0.20 eV for Te.", "In that growth, with the Fermi level at the conduction-band bottom, the formation energies, in the order in which the acceptors would pin it, are −0.48 eV for the Sb vacancy (3−), −0.48 eV for the Bi vacancy (3−), −0.16 eV for Sb on Te (−), 0.12 eV for Bi on Te (−), 1.15 eV for the Te vacancy (2−), 2.29 eV for interstitial Te (2−), 1.44 eV for the Te vacancy (−, spin 1/2) and 2.53 eV for interstitial Te (−, spin 1/2). Around the Sb vacancy (3−), its 6 nearest Te (at first 2.99 to 3.19 Å away) move about 0.05 Å inwards.", "Interstitial Bi (5+), interstitial Bi (4+), interstitial Sb (5+), interstitial Sb (4+), Bi on Sb (2+), Bi on Sb (+), Sb on Bi (2+) and Sb on Bi (+) are left out, since each doesn't hold that charge here, and takes electrons from the valence band or from distant atoms. Whether a defect holds a charge was tested only in PBEsol or r²SCAN, so a state that is left out might be held with the Fermi level between r²SCAN's band edge and HSE06's. The p-type limit lies beyond r²SCAN's own band edge, so such a state could pin the Fermi level sooner. A hole or an electron in a wide orbital that is made of a band's own states is taken to move with that band's edge from r²SCAN to HSE06. The formation energies above include that change, which is 0.12 eV for interstitial Te (−, spin 1/2)."]}, "run_times": {"this_property": ["Our DFT code, r²SCAN single point (40 atoms, 8 k-points): 31 s on 4 vCPUs (Intel Xeon).", "Our DFT code, r²SCAN single point (40 atoms, 36 k-points): 30 s on 16 vCPUs (AMD EPYC).", "Our DFT code, r²SCAN single point with band energies, 4 runs (40 atoms, 3×3×3 k-mesh): from 37 s (bands at 30 k-points) to 77 s (bands at 59 k-points) on 16 vCPUs (AMD EPYC), summing to 3.2 min.", "Our DFT code, r²SCAN single point with band energies (40 atoms, 18 k-points, bands at 4 k-points): 75 s on 4 vCPUs (Intel Xeon 6975P-C).", "Our DFT code, HSE06 single point with band energies (40 atoms, 4 k-points, bands at 5 k-points): 10 min on 32 vCPUs (AMD EPYC).", "Our DFT code, r²SCAN DFPT permittivity and Born charges with their ground state (40 atoms, 9 k-points): 3.4 min on one H100 GPU.", "Our DFT code, r²SCAN DFPT Γ-point phonons with their ground state (40 atoms, 9 k-points): 11 s on one H100 GPU.", "pydefect, finite-size charge corrections, 53 runs: 2 to 5 s each on 4 vCPUs (AMD EPYC), summing to 2.9 min.", "Its runs, timed or not, include those on the perfect crystal, and any on an element, but not those behind its hull of competing phases."]}}